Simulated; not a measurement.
{"formula": "CsPaF6", "space_group": "R-3", "property": "lattice thermal conductivity", "of": {"temperature_K": 300}, "method": {"name": "the phonons' Boltzmann equation with three-phonon, four-phonon and isotope scattering, and wave-like tunnelling between branches, on forces from r²SCAN", "program": "The DFT code, phono3py 4.13 and FourPhonon 1.3, with our own scripts for the force constants", "known_error": "In our tests near 300 K, some in PBEsol, crystals that were too anharmonic for this method or had imaginary modes came out at 0.3 to 4 times the measured value."}, "notes": ["The crystal is taken as perfectly ordered, and any mixing of its elements on one kind of site, as in a solid solution, would usually lower the conductivity, and greatly if their masses differ widely.", "Pa is taken as one isotope, and the defects that radioactive decay leaves in a real crystal, which lower its conductivity, are left out.", "Wavevectors q are in the reciprocal axes of the conventional cell.", "The vibrations are calculated without spin–orbit coupling, which can shift them with such heavy atoms.", "The remaining notes are on the crystal's structure and ground state.", "Few compounds of Pa have been made, so a missing competing phase is likelier than usual.", "Where empty 5f levels set the gap, that in r²SCAN can be far narrower than a hybrid functional's, and we haven't tested it against measurement.", "With spin–orbit coupling a gap in r²SCAN is usually too narrow, so it needn't be nearer the real one than the gap without."], "caution": "Some of these results are doubtful; see the notes after them.", "values": {"conductivity_W_per_m_K": null}, "structure": {"cell": {"a": 8.014, "c": 8.331}, "sites": [["Cs", "3a", 0, 0, 0], ["Pa", "3b", 0, 0, 0.5], ["F", "18f", 0.0439, 0.2274, 0.653]], "relaxed_in": "r²SCAN", "starting_structure": "a guess, made by putting other elements into another crystal's structure, and relaxing or resizing it with learned potentials"}, "ground_state": {"method": "r²SCAN", "program": "dft", "energy_above_hull_meV_per_atom": 35, "magnetic_order": "none"}, "notes_on_the_results": {"notes": ["The conductivity isn't settled, since at 300 K the calculated widths of its phonons are on average 16.3% of their frequencies, counting none as over 100%, and we trust this perturbation theory only up to 8%. Without four-phonon scattering, whose calculated rates are unsure once they are so high, the mean width would be 8.0%. The fitted force constants give no imaginary phonon.", "The solution itself came to 0.57 W/(m K), as a mean over directions. That and the figures below may be far off, and count as no values. In our tests, crystals that were too anharmonic mostly came out at 0.4 to 0.9 times their measured conductivities, but CuI at 4 times. The force constants were fitted to the forces in 170 randomly displaced supercells, with Born charges found by perturbation theory with r²SCAN.", "By direction, the solution came to 0.59 W/(m K) in the plane of a and b, and 0.53 along c.", "The heat capacity is 1.90 MJ/(m³ K). In displacements as large as classical thermal motion's, the cubic forces are 22% of the harmonic ones. The strongest bonds set that figure, which says little of a loosely held atom. Over all the modes, most of which carry little heat, the phonons' widths are on average 16.3% of their frequencies, and would be 8.0% without four-phonon scattering. Four-phonon collisions make 37% of the scattering of those that carry the heat.", "Half of the heat is carried by phonons below 28 cm⁻¹, and nine tenths below 458, in a spectrum that reaches 592 and whose widest gap runs from 208 to 439. Half is carried by free paths of over 2.3 nm, in modes that hold 3.0% of the heat capacity. Half is carried by phonons that are faster than 1.5 km/s, and half by those that live longer than 1.6 ps. These medians follow whichever modes still carry the heat, so more scattering can raise them.", "By frequency, in steps of 100 cm⁻¹ from zero, the shares of the heat are 79, 9, 0, 0, 5 and 7%. By branch, counted from the lowest at each wavevector, the first 6 carry 28, 27, 18, 2, 1 and 1%, and the other 18 together 23%.", "These are the 8 modes with the largest shares of the heat on this mesh of 1,701 wavevectors, each with its number of equivalent wavevectors, its frequency, speed and lifetime, and their joint share: branch 3 at q = (1/9, 0, 0), ×6, 14 cm⁻¹, 2.5 km/s, 11 ps, 3.4%; branch 2 at q = (1/9, 0, 1/7), ×6, 13 cm⁻¹, 2.4 km/s, 9.0 ps, 2.4%; branch 2 at q = (1/9, 0, 0), ×6, 8 cm⁻¹, 1.6 km/s, 19 ps, 2.3%; branch 3 at q = (0, 1/9, 1/7), ×6, 16 cm⁻¹, 2.2 km/s, 5.1 ps, 1.1%; branch 3 at q = (1/9, 0, 1/7), ×6, 14 cm⁻¹, 2.3 km/s, 4.6 ps, 1.1%; branch 1 at q = (0, 1/9, 1/7), ×6, 7 cm⁻¹, 1.4 km/s, 12 ps, 1.1%; branch 3 at q = (1/9, 1/9, 0), ×6, 23 cm⁻¹, 2.4 km/s, 3.9 ps, 0.8%; branch 1 at q = (1/9, 0, 1/7), ×6, 11 cm⁻¹, 1.6 km/s, 6.7 ps, 0.8%. The modes nearest Γ also stand for the longer waves that the mesh misses, so their shares, and those of the lowest frequencies, depend on the mesh. The four-phonon rates are sampled at random, so the lifetime and share of a mode that is scattered mostly that way can be far off.", "It would be 58% higher without four-phonon scattering, the same with one isotope of each element, and the same by relaxation times, which treat every collision as resisting the flow. Tunnelling between modes gives 42% of it, or 0.24 W/(m K), which is left out of the shares of the heat above. Our own correction for the longest sound waves, which phono3py's mesh samples poorly, gives 4% of the conductivity. In grains of 100 nm, whose walls scatter every phonon, it is 0.56 W/(m K), or 98% as much. That includes 0.24 W/(m K) of tunnelling, which was calculated again with the walls' scattering added to the modes' widths. Of the heat in those grains, tunnelling aside, half is carried below 28 cm⁻¹ and nine tenths below 480, and the lowest three branches carry 72%. With tunnelling, the conductivity within such a grain is 0.57 W/(m K) along a, 0.57 along b and 0.52 along c. Tunnelling isn't calculated again for the mean values without four-phonon scattering and with one isotope of each element, but is held at 0.24 W/(m K).", "By the fitted force constants, the lowest optical mode at Γ is 63 cm⁻¹, moving the atoms mostly along c, with 72% of its kinetic energy on Cs, 15% on Pa and 13% on F; and the lowest mode of the waves that double the cell, at q = (0, 1/2, 1), is 17 cm⁻¹, moving the atoms mostly along c, with 49% of its kinetic energy on Pa, 31% on Cs and 20% on F. Under 40 cm⁻¹ the fit can be off by tens of cm⁻¹, and can hide a weak instability. A mode can be low because its atoms are heavy, so these shares needn't show which atom is held most loosely.", "At 300 K its phonons are strongly damped. Heat then also shifts their frequencies, which is left out, and can change the value by a third or more.", "A separate calculation of its harmonic spectrum, by frozen waves, found no imaginary mode at its own wavevectors.", "The remaining notes are on the crystal's structure and ground state.", "The crystal lies 35 meV per atom above another structure of this formula, one from our own calculations in space group Cmme."]}, "run_times": {"this_property": ["Drawing of randomly displaced supercells: 1 s on 4 vCPUs (Intel Xeon).", "r²SCAN single point, 160 runs: from 8 s (24 atoms, 6 k-points) to 30 s (32 atoms, 12 k-points) on 4 vCPUs, summing to 42 min.", "r²SCAN single point, 14 runs (40 atoms): from 8 s to 15 s (both of those: 9 k-points) on 16 vCPUs, summing to 2.3 min.", "r²SCAN DFPT permittivity and Born charges with their ground state (8 atoms, 81 k-points): 23 s on 16 vCPUs (Intel Xeon).", "phono3py and FourPhonon, phonon Boltzmann transport with three-phonon scattering and randomly sampled four-phonon processes, after a fit of force constants to given forces (8 atoms, 1,701 three-phonon q-points): 4.9 min on 16 vCPUs (Intel Xeon).", "Together these used 4.8 vCPU-hours."]}}